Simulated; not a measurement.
{"formula": "ZrV3C", "space_group": "Pnma", "property": "relaxed structure and formation energy", "method": {"name": "r²SCAN", "program": "dft", "known_error": "On alloys and other crystals with few anions or none in our tests, it missed measured formation enthalpies by 0.05 eV per atom and volumes by 1.5% on average. Its competing phases and elements may have used any of our builds. Put on one zero, their energies agreed within 0.13 meV per atom in nine of ten, but about one magnetic run in fifty ended in another state."}, "notes": ["A learned potential took the relaxation's first steps, and DFT finished it. No distortion of lower symmetry was looked for, except any that an order of spins or orbitals brings, so the crystal may be unstable against one.", "The hull is built from a list of measured and predicted phases of these elements, in the same method. Most of those were relaxed by a learned potential and then loosely by DFT, which in a few left the potential's cell as it was.", "In our tests the cohesive energies of 22 transition metals missed by 0.4 eV per atom on average, and a compound carries its elements' errors in proportion.", "The states at the Fermi level are averaged over about 0.1 eV.", "A label such as V1 counts that element's sites, in the structure's order.", "The formation energy is relative to ω-Zr (lower in r²SCAN than its usual form), bcc V and graphite.", "Our list of phases has no other structure of this formula, so none was compared."], "structure": {"cell": {"a": 7.886, "b": 3.121, "c": 10.569}, "sites": [["Zr", "4c", 0.1763, 0.25, 0.018], ["V", "4c", 0.0475, 0.25, 0.4189], ["V", "4c", 0.3476, 0.25, 0.2771], ["V", "4c", 0.3981, 0.25, 0.7361], ["C", "4c", 0.1346, 0.25, 0.633]], "relaxed_in": "r²SCAN", "before_relaxation": {"source": "a calculated one from the Alexandria database", "space_group": "Pnma", "cell": {"a": 7.933, "b": 3.133, "c": 10.612}, "sites": [["Zr", "4c", 0.1763, 0.25, 0.0178], ["V", "4c", 0.0472, 0.25, 0.4188], ["V", "4c", 0.3475, 0.25, 0.2773], ["V", "4c", 0.3975, 0.25, 0.7357], ["C", "4c", 0.134, 0.25, 0.6338]]}}, "values": {"formation_energy_eV_per_atom": -0.315, "energy_above_hull_meV_per_atom": 100, "cohesive_energy_eV_per_atom": 5.78, "band_gap_eV": 0.0, "states_at_fermi_level_per_eV_per_atom": 0.85, "unenhanced_sommerfeld_coefficient_mJ_per_K2_per_mol_of_atoms": 2.0, "density_g_per_cm3": 6.54, "volume_Å3_per_atom": 13.01, "magnetic_order": "none", "dimensions_of_bonding": 3, "is_polar": false, "nearest_neighbours_Å": {"V–C": 2.18, "Zr–C": 2.48}, "neighbours": {"Zr": "2 C at 2.48 Å (78° apart), 11 V at 2.84 to 3.47 Å and 4 Zr (2 at 3.12 and 2 at 3.21 Å)", "V1": "3 C (2 at 2.19 and 1 at 2.36 Å), 8 V at 2.44 to 3.12 Å and 3 Zr (2 at 2.88 and 1 at 3.00 Å)", "V2": "2 C at 2.18 Å (91° apart), 8 V at 2.53 to 3.12 Å and 4 Zr (2 at 2.99, 1 at 3.05 and 1 at 3.38 Å)", "V3": "2 C at 2.32 and 2.35 Å, 8 V (6 at 2.52 to 2.54 and 2 at 3.12 Å) and 4 Zr (2 at 2.84, 1 at 3.45 and 1 at 3.47 Å)", "C": "7 V at 2.18 to 2.36 Å and 2 Zr at 2.48 Å"}, "lowest_mixture_of_other_formulas": [{"formula": "V", "share_of_atoms": 0.533}, {"formula": "Zr6C5", "space_group": "C2/m", "share_of_atoms": 0.367, "formation_energy_eV_per_atom": -0.975, "structure_is_from": "Alexandria"}, {"formula": "V2C", "space_group": "Pnma", "share_of_atoms": 0.1, "formation_energy_eV_per_atom": -0.572, "structure_is_by_analogy": true}], "energy_above_that_mixture_meV_per_atom": 100}, "notes_on_the_results": {"notes": ["Through its 3 C, V1 shares edges with 3 V, and corners with 12 V (V–C–V 68 to 136°). Through its 2 C, V2 shares an edge with 1 V, and corners with 10 V (V–C–V 68 to 136°). Through its 2 C, V3 shares corners with 12 V (V–C–V 68 to 135°). That count leaves out Zr.", "The V₂C in the mixture lies 9 meV per atom below a measured form, which is in space group Pbcn (COD 1533881).", "No lower state came from starting with parallel or opposed spins. The first, coarse run had moments, which died in the relaxation."]}, "run_times": {"relaxation_and_ground_state": ["The learned potential PET-OMat, first guess at the structure, which DFT may not use (20 atoms): 10 s on 4 vCPUs (AMD EPYC).", "r²SCAN single point, 14 runs (20 atoms): from 18 s (144 k-points, light settings) to 1.8 min (144 k-points, spin-polarised, light settings) on 4 vCPUs, summing to 14 min.", "r²SCAN single point (20 atoms, 144 k-points, spin-polarised, light settings): 25 s on 16 vCPUs (Intel Xeon).", "r²SCAN single point, 2 runs (40 atoms, 72 k-points, spin-polarised, light settings): 4 to 5 s each on one H100 GPU.", "r²SCAN relaxation, 3 runs (20 atoms): from 4 s (360 k-points, 4 steps) to 5 s (144 k-points, spin-polarised, 6 steps) on one H100 GPU, summing to 14 s.", "r²SCAN single point with band energies (20 atoms, 168 k-points, bands at 186 k-points): 5 s on one H100 GPU.", "Together these used 65 vCPU-minutes and 28 s of an H100."]}}